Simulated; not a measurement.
{"series": "Selective deposition: a molecule's loss from a layer of AcOH [acetic acid] on each surface, by NH₃ [ammonia]", "what_changes": "the surface", "about": "These values are gathered from the members' own records, and the series may have further members that aren't given here. A pair of members is compared in the methods that have both. The methods disagree on it if two put it in opposite orders, each by more than any stated margin, and it's otherwise too close to tell if one is within that margin. Signs are counted likewise. A percentage is null where the mean size is within the margin. Agreement between methods doesn't show that they're right.", "quantities": [{"quantity": "the energy of the fastest reaction's top, from the reactants, in eV", "methods_and_checks": ["Each member is the first loss from one small, full layer, of a molecule from its better-held half (or of the nearest pairs, for a disulfide). A molecule's going back as it came is left out of the losses by heat. Which sorts were searched depends on what lies near those molecules, such as a proton of the face's, so a difference between members may be their packings' doing. A lower path, or another reaction altogether, may exist. Plane-wave PAW DFT on slabs in the DFT code. Learned potentials proposed the structures, r²SCAN+rVV10 converged them, and any other method is a single point on those. Energies have no zero-point terms. The fastest of the searched reactions is taken for each member, by transition-state theory at 250 °C and 10 Pa, so its sort can change along the series. No rate can exceed the gas's collisions with a site. A star marks what is bound to the surface, and an amorphous face is one small patch, whose sites may not be typical. A product can fall back until its by-product leaves, or until a further step uses it up, which is assumed to take a second. An H atom that splits off an arriving molecule on a metal is assumed not to return. This method's transition states missed our check against measurements: r²SCAN+rVV10 put 18 of 19, mostly of small molecules on silicon and metals, lower against the gas than experiments do, and was off by 0.38 eV on average (76% of their mean size, or 3.7 decades in a rate at 250 °C), and rev-vdW-DF2 by 0.30 eV (59%). A second check judged r²SCAN+rVV10's mean errors by pass marks that we fixed beforehand. Its measurements are mostly of small molecules, and its desorptions mostly of weakly bound ones, near 200 K. The 55 free-energy barriers to desorption from metals were 22% off, mostly too high, which passes, but is no better than guessing one value for all (rev-vdW-DF2 was 30% off, mostly too low, and misses). Without Au and Ag r²SCAN+rVV10's error is 32%, which would miss. The 31 on bare oxides and graphite were 18% off, which passes (rev-vdW-DF2 was 29% off, and misses). The 20 prefactors of desorption were 1.5 decades off, mostly too high, which only just passes, but is no better than guessing one value for all. The 16 free-energy barriers to a first reaction on metals were 26% off, mostly too low, which misses (rev-vdW-DF2 was 26% off, mostly too low, and misses). The 14 free-energy barriers to a layer's decomposition on metals were 51% off, mostly too high, which misses, and is no better than guessing one value for all (rev-vdW-DF2 was 50% off, and misses). The worst was four times too high, in a perfect layer that left its fragments no free site, and 3 more layers gave no value. The 10 chances that a precursor reacts at a collision were 4.2 decades off, too high in 8, which misses, and is no better than guessing one value for all (rev-vdW-DF2 was 4.0 decades off, too high in 8, and misses). About half of those references are our estimates from the dose that saturates a face, whereas the calculation is for its best site. The 12 chances that H₂ or CH₄ reacts at a collision with a metal were 1.6 decades off, too high in 12, which passes (rev-vdW-DF2 was 1.0 decades off, too high in 10, and passes). The 43 full layers' densities were 27% off, which misses. On metals the outcome was right for 42 of 43 molecules that react on heating, and 18 of 27 that leave whole, which misses. Another 5 of its slowest cases hadn't ended. No rate was checked for a precursor of Mo, Ru or Hf, on a native oxide, or for any precursor on a layer. These are calculated steps on ideal slabs, and no forecast of whether or where a film grows, even where the methods agree. A rule that we built on such steps called 22 of 50 published cases of selective deposition rightly (44%), where always saying “no selectivity” gets 25."], "members": [{"member": "amorphous SiO₂ with 4.1 OH per nm²", "note": "C₂H₃O₂* + NH₃ → AcOH + NH₂*. A stretch of its way has no located saddle, and a higher one may lie there. In r²SCAN+rVV10 its products lie 0.25 eV above that top, which can matter more to its rate. The layer is crowded, in that its weakest molecule gains 0.3 eV less than a lone one in r²SCAN+rVV10. Any one molecule's loss can relieve that, so a fast loss may only thin the layer.", "r²SCAN+rVV10": 0.24, "rev-vdW-DF2": 0.28, "optB88-vdW": 0.28, "HSE06-D3(BJ)": 0.32, "ωB97M-V": 0.37}, {"member": "bare Cu(111)", "note": "C₂H₃O₂* + NH₃ → AcOH + NH₂*. In r²SCAN+rVV10 its products lie 0.67 eV above that top, which can matter more to its rate. Its cell is the wider one. The face has rearranged under the bound molecule, in that 2 of its Cu–O bonds parted. The binding includes that, and no barrier to it was searched for. ", "r²SCAN+rVV10": 0.28, "rev-vdW-DF2": 0.39, "optB88-vdW": 0.39}, {"member": "bare Ru(0001)", "note": "C₂H₃O₂* + NH₃ → AcOH + NH₂*. In r²SCAN+rVV10 its products lie 0.47 eV above that top, which can matter more to its rate. Its cell is the wider one. The face has rearranged under the bound molecule, in that 1 of its Ru–O bonds parted. The binding includes that, and no barrier to it was searched for. ", "r²SCAN+rVV10": 0.85, "rev-vdW-DF2": 1.0, "optB88-vdW": 1.03}, {"member": "bare W(110)", "note": "C₂H₃O₂* + NH₃ → AcOH + NH₂*. In r²SCAN+rVV10 its products lie 0.56 eV above that top, which can matter more to its rate. Its cell is the wider one. The layer is crowded, in that its weakest molecule gains 1.5 eV less than a lone one in r²SCAN+rVV10. Any one molecule's loss can relieve that, so a fast loss may only thin the layer.", "r²SCAN+rVV10": 1.37, "rev-vdW-DF2": 1.5, "optB88-vdW": 1.48}, {"member": "methylated amorphous SiO₂ (a model of SiOCH), with 2.8 Si–CH₃ and 1.4 OH per nm²", "note": "C₂H₃O₂* + NH₃ → AcOH + NH₂*. ", "r²SCAN+rVV10": 0.29, "rev-vdW-DF2": 0.27, "optB88-vdW": 0.26, "HSE06-D3(BJ)": 0.33, "ωB97M-V": 0.44}], "agreement": {"margin": 0.03, "all methods": {"on_each_member's_sign": {"agree": 5, "disagree": 0}, "on_each_pair's_order": {"agree": 8, "disagree": 0, "too_close_to_tell": 2}}, "rev-vdW-DF2 against r²SCAN+rVV10": {"on_each_member's_sign": {"agree": 5, "disagree": 0}, "on_each_pair's_order": {"agree": 8, "disagree": 0, "too_close_to_tell": 2}, "mean_difference": 0.082, "mean_absolute_difference_as_percent_of_the_mean_size": 14.9, "mean_absolute_difference_in_changes_between_members_as_percent_of_their_mean_size": 15.2}, "optB88-vdW against r²SCAN+rVV10": {"on_each_member's_sign": {"agree": 5, "disagree": 0}, "on_each_pair's_order": {"agree": 8, "disagree": 0, "too_close_to_tell": 2}, "mean_difference": 0.082, "mean_absolute_difference_as_percent_of_the_mean_size": 15.5, "mean_absolute_difference_in_changes_between_members_as_percent_of_their_mean_size": 17.3}, "HSE06-D3(BJ) against r²SCAN+rVV10": {"on_each_member's_sign": {"agree": 2, "disagree": 0}, "on_each_pair's_order": {"agree": 0, "disagree": 0, "too_close_to_tell": 1}, "mean_difference": 0.06, "mean_absolute_difference_as_percent_of_the_mean_size": 22.6, "mean_absolute_difference_in_changes_between_members_as_percent_of_their_mean_size": 80.0}, "ωB97M-V against r²SCAN+rVV10": {"on_each_member's_sign": {"agree": 2, "disagree": 0}, "on_each_pair's_order": {"agree": 1, "disagree": 0}, "mean_difference": 0.14, "mean_absolute_difference_as_percent_of_the_mean_size": 52.8, "mean_absolute_difference_in_changes_between_members_as_percent_of_their_mean_size": 40.0}}}, {"quantity": "the fastest reaction's barrier from the bound molecule, in eV", "methods_and_checks": ["Each member is the first loss from one small, full layer, of a molecule from its better-held half (or of the nearest pairs, for a disulfide). A molecule's going back as it came is left out of the losses by heat. Which sorts were searched depends on what lies near those molecules, such as a proton of the face's, so a difference between members may be their packings' doing. A lower path, or another reaction altogether, may exist. Plane-wave PAW DFT on slabs in the DFT code. Learned potentials proposed the structures, r²SCAN+rVV10 converged them, and any other method is a single point on those. Energies have no zero-point terms. The fastest of the searched reactions is taken for each member, by transition-state theory at 250 °C and 10 Pa, so its sort can change along the series. No rate can exceed the gas's collisions with a site. A star marks what is bound to the surface, and an amorphous face is one small patch, whose sites may not be typical. A product can fall back until its by-product leaves, or until a further step uses it up, which is assumed to take a second. An H atom that splits off an arriving molecule on a metal is assumed not to return. This method's transition states missed our check against measurements: r²SCAN+rVV10 put 18 of 19, mostly of small molecules on silicon and metals, lower against the gas than experiments do, and was off by 0.38 eV on average (76% of their mean size, or 3.7 decades in a rate at 250 °C), and rev-vdW-DF2 by 0.30 eV (59%). A second check judged r²SCAN+rVV10's mean errors by pass marks that we fixed beforehand. Its measurements are mostly of small molecules, and its desorptions mostly of weakly bound ones, near 200 K. The 55 free-energy barriers to desorption from metals were 22% off, mostly too high, which passes, but is no better than guessing one value for all (rev-vdW-DF2 was 30% off, mostly too low, and misses). Without Au and Ag r²SCAN+rVV10's error is 32%, which would miss. The 31 on bare oxides and graphite were 18% off, which passes (rev-vdW-DF2 was 29% off, and misses). The 20 prefactors of desorption were 1.5 decades off, mostly too high, which only just passes, but is no better than guessing one value for all. The 16 free-energy barriers to a first reaction on metals were 26% off, mostly too low, which misses (rev-vdW-DF2 was 26% off, mostly too low, and misses). The 14 free-energy barriers to a layer's decomposition on metals were 51% off, mostly too high, which misses, and is no better than guessing one value for all (rev-vdW-DF2 was 50% off, and misses). The worst was four times too high, in a perfect layer that left its fragments no free site, and 3 more layers gave no value. The 10 chances that a precursor reacts at a collision were 4.2 decades off, too high in 8, which misses, and is no better than guessing one value for all (rev-vdW-DF2 was 4.0 decades off, too high in 8, and misses). About half of those references are our estimates from the dose that saturates a face, whereas the calculation is for its best site. The 12 chances that H₂ or CH₄ reacts at a collision with a metal were 1.6 decades off, too high in 12, which passes (rev-vdW-DF2 was 1.0 decades off, too high in 10, and passes). The 43 full layers' densities were 27% off, which misses. On metals the outcome was right for 42 of 43 molecules that react on heating, and 18 of 27 that leave whole, which misses. Another 5 of its slowest cases hadn't ended. No rate was checked for a precursor of Mo, Ru or Hf, on a native oxide, or for any precursor on a layer. These are calculated steps on ideal slabs, and no forecast of whether or where a film grows, even where the methods agree. A rule that we built on such steps called 22 of 50 published cases of selective deposition rightly (44%), where always saying “no selectivity” gets 25."], "members": [{"member": "amorphous SiO₂ with 4.1 OH per nm²", "note": "C₂H₃O₂* + NH₃ → AcOH + NH₂*. A stretch of its way has no located saddle, and a higher one may lie there. In r²SCAN+rVV10 its products lie 0.25 eV above that top, which can matter more to its rate. The layer is crowded, in that its weakest molecule gains 0.3 eV less than a lone one in r²SCAN+rVV10. Any one molecule's loss can relieve that, so a fast loss may only thin the layer.", "r²SCAN+rVV10": 0.77, "rev-vdW-DF2": 0.79, "optB88-vdW": 0.88, "HSE06-D3(BJ)": 0.81, "ωB97M-V": 0.85}, {"member": "bare Cu(111)", "note": "C₂H₃O₂* + NH₃ → AcOH + NH₂*. In r²SCAN+rVV10 its products lie 0.67 eV above that top, which can matter more to its rate. Its cell is the wider one. The face has rearranged under the bound molecule, in that 2 of its Cu–O bonds parted. The binding includes that, and no barrier to it was searched for. ", "r²SCAN+rVV10": 0.82, "rev-vdW-DF2": 0.72, "optB88-vdW": 0.75}, {"member": "bare Ru(0001)", "note": "C₂H₃O₂* + NH₃ → AcOH + NH₂*. In r²SCAN+rVV10 its products lie 0.47 eV above that top, which can matter more to its rate. Its cell is the wider one. The face has rearranged under the bound molecule, in that 1 of its Ru–O bonds parted. The binding includes that, and no barrier to it was searched for. ", "r²SCAN+rVV10": 1.5, "rev-vdW-DF2": 1.39, "optB88-vdW": 1.39}, {"member": "bare W(110)", "note": "C₂H₃O₂* + NH₃ → AcOH + NH₂*. In r²SCAN+rVV10 its products lie 0.56 eV above that top, which can matter more to its rate. Its cell is the wider one. The layer is crowded, in that its weakest molecule gains 1.5 eV less than a lone one in r²SCAN+rVV10. Any one molecule's loss can relieve that, so a fast loss may only thin the layer.", "r²SCAN+rVV10": 1.57, "rev-vdW-DF2": 1.66, "optB88-vdW": 1.69}, {"member": "methylated amorphous SiO₂ (a model of SiOCH), with 2.8 Si–CH₃ and 1.4 OH per nm²", "note": "C₂H₃O₂* + NH₃ → AcOH + NH₂*. ", "r²SCAN+rVV10": 0.66, "rev-vdW-DF2": 0.62, "optB88-vdW": 0.65, "HSE06-D3(BJ)": 0.68, "ωB97M-V": 0.75}], "agreement": {"margin": 0.03, "all methods": {"on_each_member's_sign": {"agree": 5, "disagree": 0}, "on_each_pair's_order": {"agree": 9, "disagree": 1}}, "rev-vdW-DF2 against r²SCAN+rVV10": {"on_each_member's_sign": {"agree": 5, "disagree": 0}, "on_each_pair's_order": {"agree": 9, "disagree": 1}, "mean_difference": -0.028, "mean_absolute_difference_as_percent_of_the_mean_size": 6.8, "mean_absolute_difference_in_changes_between_members_as_percent_of_their_mean_size": 20.4}, "optB88-vdW against r²SCAN+rVV10": {"on_each_member's_sign": {"agree": 5, "disagree": 0}, "on_each_pair's_order": {"agree": 9, "disagree": 1}, "mean_difference": 0.008, "mean_absolute_difference_as_percent_of_the_mean_size": 7.9, "mean_absolute_difference_in_changes_between_members_as_percent_of_their_mean_size": 25.1}, "HSE06-D3(BJ) against r²SCAN+rVV10": {"on_each_member's_sign": {"agree": 2, "disagree": 0}, "on_each_pair's_order": {"agree": 1, "disagree": 0}, "mean_difference": 0.03, "mean_absolute_difference_as_percent_of_the_mean_size": 4.2, "mean_absolute_difference_in_changes_between_members_as_percent_of_their_mean_size": 18.2}, "ωB97M-V against r²SCAN+rVV10": {"on_each_member's_sign": {"agree": 2, "disagree": 0}, "on_each_pair's_order": {"agree": 1, "disagree": 0}, "mean_difference": 0.085, "mean_absolute_difference_as_percent_of_the_mean_size": 11.9, "mean_absolute_difference_in_changes_between_members_as_percent_of_their_mean_size": 9.1}}}, {"quantity": "the fastest reaction's effective free-energy barrier G at 250 °C and 10 Pa, in eV, such that its rate for a site is (kT/h) exp(−G/kT)", "methods_and_checks": ["Each member is the first loss from one small, full layer, of a molecule from its better-held half (or of the nearest pairs, for a disulfide). A molecule's going back as it came is left out of the losses by heat. Which sorts were searched depends on what lies near those molecules, such as a proton of the face's, so a difference between members may be their packings' doing. A lower path, or another reaction altogether, may exist. Plane-wave PAW DFT on slabs in the DFT code. Learned potentials proposed the structures, r²SCAN+rVV10 converged them, and any other method is a single point on those. Energies have no zero-point terms. The fastest of the searched reactions is taken for each member, by transition-state theory at 250 °C and 10 Pa, so its sort can change along the series. No rate can exceed the gas's collisions with a site. A star marks what is bound to the surface, and an amorphous face is one small patch, whose sites may not be typical. A product can fall back until its by-product leaves, or until a further step uses it up, which is assumed to take a second. An H atom that splits off an arriving molecule on a metal is assumed not to return. This method's transition states missed our check against measurements: r²SCAN+rVV10 put 18 of 19, mostly of small molecules on silicon and metals, lower against the gas than experiments do, and was off by 0.38 eV on average (76% of their mean size, or 3.7 decades in a rate at 250 °C), and rev-vdW-DF2 by 0.30 eV (59%). A second check judged r²SCAN+rVV10's mean errors by pass marks that we fixed beforehand. Its measurements are mostly of small molecules, and its desorptions mostly of weakly bound ones, near 200 K. The 55 free-energy barriers to desorption from metals were 22% off, mostly too high, which passes, but is no better than guessing one value for all (rev-vdW-DF2 was 30% off, mostly too low, and misses). Without Au and Ag r²SCAN+rVV10's error is 32%, which would miss. The 31 on bare oxides and graphite were 18% off, which passes (rev-vdW-DF2 was 29% off, and misses). The 20 prefactors of desorption were 1.5 decades off, mostly too high, which only just passes, but is no better than guessing one value for all. The 16 free-energy barriers to a first reaction on metals were 26% off, mostly too low, which misses (rev-vdW-DF2 was 26% off, mostly too low, and misses). The 14 free-energy barriers to a layer's decomposition on metals were 51% off, mostly too high, which misses, and is no better than guessing one value for all (rev-vdW-DF2 was 50% off, and misses). The worst was four times too high, in a perfect layer that left its fragments no free site, and 3 more layers gave no value. The 10 chances that a precursor reacts at a collision were 4.2 decades off, too high in 8, which misses, and is no better than guessing one value for all (rev-vdW-DF2 was 4.0 decades off, too high in 8, and misses). About half of those references are our estimates from the dose that saturates a face, whereas the calculation is for its best site. The 12 chances that H₂ or CH₄ reacts at a collision with a metal were 1.6 decades off, too high in 12, which passes (rev-vdW-DF2 was 1.0 decades off, too high in 10, and passes). The 43 full layers' densities were 27% off, which misses. On metals the outcome was right for 42 of 43 molecules that react on heating, and 18 of 27 that leave whole, which misses. Another 5 of its slowest cases hadn't ended. No rate was checked for a precursor of Mo, Ru or Hf, on a native oxide, or for any precursor on a layer. These are calculated steps on ideal slabs, and no forecast of whether or where a film grows, even where the methods agree. A rule that we built on such steps called 22 of 50 published cases of selective deposition rightly (44%), where always saying “no selectivity” gets 25."], "members": [{"member": "amorphous SiO₂ with 4.1 OH per nm²", "note": "C₂H₃O₂* + NH₃ → AcOH + NH₂*. A stretch of its way has no located saddle, and a higher one may lie there. In r²SCAN+rVV10 its products lie 0.25 eV above that top, which can matter more to its rate. In r²SCAN+rVV10 that rate is 10^-2.5 s⁻¹. The layer is crowded, in that its weakest molecule gains 0.3 eV less than a lone one in r²SCAN+rVV10. Any one molecule's loss can relieve that, so a fast loss may only thin the layer.", "r²SCAN+rVV10": 1.61, "rev-vdW-DF2": 1.65, "optB88-vdW": 1.66, "HSE06-D3(BJ)": 1.69, "ωB97M-V": 1.75}, {"member": "bare Cu(111)", "note": "C₂H₃O₂* + NH₃ → AcOH + NH₂*. In r²SCAN+rVV10 its products lie 0.67 eV above that top, which can matter more to its rate. In r²SCAN+rVV10 that rate is 10^-3.1 s⁻¹. Its cell is the wider one. The face has rearranged under the bound molecule, in that 2 of its Cu–O bonds parted. The binding includes that, and no barrier to it was searched for. ", "r²SCAN+rVV10": 1.67, "rev-vdW-DF2": 1.76, "optB88-vdW": 1.76}, {"member": "bare Ru(0001)", "note": "C₂H₃O₂* + NH₃ → AcOH + NH₂*. In r²SCAN+rVV10 its products lie 0.47 eV above that top, which can matter more to its rate. In r²SCAN+rVV10 that rate is 10^-7.4 s⁻¹. Its cell is the wider one. The face has rearranged under the bound molecule, in that 1 of its Ru–O bonds parted. The binding includes that, and no barrier to it was searched for. ", "r²SCAN+rVV10": 2.12, "rev-vdW-DF2": 2.26, "optB88-vdW": 2.3}, {"member": "bare W(110)", "note": "C₂H₃O₂* + NH₃ → AcOH + NH₂*. In r²SCAN+rVV10 its products lie 0.56 eV above that top, which can matter more to its rate. In r²SCAN+rVV10 that rate is 10^-12.8 s⁻¹. Its cell is the wider one. The layer is crowded, in that its weakest molecule gains 1.5 eV less than a lone one in r²SCAN+rVV10. Any one molecule's loss can relieve that, so a fast loss may only thin the layer.", "r²SCAN+rVV10": 2.68, "rev-vdW-DF2": 2.82, "optB88-vdW": 2.8}, {"member": "methylated amorphous SiO₂ (a model of SiOCH), with 2.8 Si–CH₃ and 1.4 OH per nm²", "note": "C₂H₃O₂* + NH₃ → AcOH + NH₂*. In r²SCAN+rVV10 that rate is 10^-2.7 s⁻¹.", "r²SCAN+rVV10": 1.63, "rev-vdW-DF2": 1.61, "optB88-vdW": 1.6, "HSE06-D3(BJ)": 1.66, "ωB97M-V": 1.78}], "agreement": {"margin": 0.05, "all methods": {"on_each_member's_sign": {"agree": 5, "disagree": 0}, "on_each_pair's_order": {"agree": 8, "disagree": 0, "too_close_to_tell": 2}}, "rev-vdW-DF2 against r²SCAN+rVV10": {"on_each_member's_sign": {"agree": 5, "disagree": 0}, "on_each_pair's_order": {"agree": 8, "disagree": 0, "too_close_to_tell": 2}, "mean_difference": 0.078, "mean_absolute_difference_as_percent_of_the_mean_size": 4.4, "mean_absolute_difference_in_changes_between_members_as_percent_of_their_mean_size": 16.0}, "optB88-vdW against r²SCAN+rVV10": {"on_each_member's_sign": {"agree": 5, "disagree": 0}, "on_each_pair's_order": {"agree": 8, "disagree": 0, "too_close_to_tell": 2}, "mean_difference": 0.082, "mean_absolute_difference_as_percent_of_the_mean_size": 4.8, "mean_absolute_difference_in_changes_between_members_as_percent_of_their_mean_size": 18.6}, "HSE06-D3(BJ) against r²SCAN+rVV10": {"on_each_member's_sign": {"agree": 2, "disagree": 0}, "on_each_pair's_order": {"agree": 0, "disagree": 0, "too_close_to_tell": 1}, "mean_difference": 0.055, "mean_absolute_difference_as_percent_of_the_mean_size": 3.4, "mean_absolute_difference_in_changes_between_members_as_percent_of_their_mean_size": null}, "ωB97M-V against r²SCAN+rVV10": {"on_each_member's_sign": {"agree": 2, "disagree": 0}, "on_each_pair's_order": {"agree": 0, "disagree": 0, "too_close_to_tell": 1}, "mean_difference": 0.145, "mean_absolute_difference_as_percent_of_the_mean_size": 9.0, "mean_absolute_difference_in_changes_between_members_as_percent_of_their_mean_size": null}}}]}